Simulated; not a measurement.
{"material": "Sn(100) on HfC(001) (rock salt structure)", "family": "metal films on conducting carbides and nitrides", "design": {"metal": "Sn(100)", "substrate": "HfC(001)"}, "interface": "Sn(100) on HfC(001) (rock salt structure)", "metal_structure": "β-tin", "model": "A clean film on a clean face, at 0 K. It is strained to a common cell with at least six of its atoms to a layer, and never to a smaller one or a multiple of that, even where the two lattices match, so it usually meets the face at many different sites. The work of adhesion is the work to part them, or twice the metal's surface energy if that is less. The contact angle follows from it by the Young–Dupré equation.", "method": "r²SCAN+rVV10 with PAW at 450 eV, in the DFT code. The learned potential PET-MAD searched for the face's reconstruction and the film's placing, and DFT relaxed the lowest that it found, with the ceramic's lower half held and the film's outer layers rigid. There is no dipole correction. Each material's crystal and surface energy, and an insulator's band edges, were calculated once beforehand, and aren't among this design's timed runs.", "check_against_measurements": {"summary": "The work of adhesion was compared with published wetting, mostly read at second hand (Samsonov 1980, Xiao 1996, Nicholas 1998, Frage 2002, and others). Nearly all is of liquid drops, whose works were divided by 0.78, the median ratio of the liquids' measured tensions to the calculated surface energies. Only six pairs on these crystals were scored, too few for a verdict. Changes between Ag, Cu, Co and Ni on TiN were 0.89 J/m² off, against 1.68 for predicting none. The one change of substrate was 2.7 J/m² off, against a single doubtful angle for Co on ZrN, so the least change is supported only for a change of metal. On TiN and TiC, Ag, Cu, Co and Sn came out 0.5 to 1.2 J/m² too high. Pairs that reacted in the laboratory or were disputed were left out, though some are allowed here, such as Co on TiC. The angle was not scored, and the height is unchecked. Those six are all on the rock salt structure. Two that were found later, Cu on Mo₂C and Ag on Ti₂SnC, were missed by 0.1 and 0.2 J/m². The second was calculated to wet fully, so its value is just twice silver's surface energy. The other structures are unchecked, as are films of Sb, Bi and compounds.", "properties": {"work of adhesion": {"bar": "missed, with an error in a change of 1.30 J/m² where at most 0.45 was allowed, on 4 independent changes where 8 were needed", "least_change_taken_as_resolved": "1.5 J/m²"}}}, "caution": "Some of these results are doubtful; see the notes after them.", "work_of_adhesion_J_per_m2": 1.19, "work_to_part_J_per_m2": 1.34, "work_to_part_before_sides_relax_J_per_m2": 2.06, "work_to_part_by_PET_MAD_J_per_m2": 1.1, "contact_angle_degrees": 0, "metal_surface_energy_J_per_m2": 0.59, "ceramic_surface_energy_mean_of_both_faces_J_per_m2": 2.18, "first_layer_above_highest_ceramic_atom_angstrom": 2.52, "first_layer_to_nearest_ceramic_atom": {"Sn–C": {"least_angstrom": 2.28, "mean_angstrom": 2.66}, "Sn–Hf": {"least_angstrom": 3.09, "mean_angstrom": 3.31}}, "area_angstrom2": 107.2, "film_principal_strains": [0.0132, -0.0474], "angle_as_laid_between_film_shortest_in_plane_bond_and_face_shortest_repeat_degrees": 13.4, "k_mesh": [4, 2, 1], "structure_relaxed_by_PET_MAD": {"cell_angstrom": [[-6.548, 0.0, 0.0], [-3.274, -16.37, 0.0], [0.0, 0.0, 29.78]], "elements": ["C", "C", "C", "C", "C", "C", "C", "C", "C", "C", "Hf", "Hf", "Hf", "Hf", "Hf", "Hf", "Hf", "Hf", "Hf", "Hf", "C", "C", "C", "C", "C", "C", "C", "C", "C", "C", "Hf", "Hf", "Hf", "Hf", "Hf", "Hf", "Hf", "Hf", "Hf", "Hf", "C", "C", "C", "C", "C", "C", "C", "C", "C", "C", "Hf", "Hf", "Hf", "Hf", "Hf", "Hf", "Hf", "Hf", "Hf", "Hf", "C", "C", "C", "C", "C", "C", "C", "C", "C", "C", "Hf", "Hf", "Hf", "Hf", "Hf", "Hf", "Hf", "Hf", "Hf", "Hf", "Sn", "Sn", "Sn", "Sn", "Sn", "Sn", "Sn", "Sn", "Sn", "Sn", "Sn", "Sn", "Sn", "Sn", "Sn", "Sn", "Sn", "Sn", "Sn", "Sn", "Sn", "Sn", "Sn", "Sn", "Sn", "Sn", "Sn", "Sn", "Sn", "Sn", "Sn", "Sn", "Sn", "Sn", "Sn", "Sn", "Sn", "Sn", "Sn", "Sn", "Sn", "Sn", "Sn", "Sn", "Sn", "Sn", "Sn", "Sn"], "positions_angstrom": [[-4.911, -11.46, 5.5], [-4.911, -8.186, 5.5], [-4.911, -4.912, 5.5], [-4.911, -1.638, 5.5], [-8.185, -11.46, 5.5], [-1.637, -8.186, 5.5], [-1.637, -4.912, 5.5], [-1.637, -1.638, 5.5], [-4.911, -14.734, 5.5], [-8.185, -14.734, 5.5], [-6.548, -13.096, 5.581], [-6.548, -9.822, 5.581], [-6.548, -6.548, 5.581], [-6.548, -3.274, 5.581], [-3.274, -13.096, 5.581], [-3.274, -9.822, 5.581], [-3.274, -6.548, 5.581], [-3.274, -3.274, 5.581], [-6.548, -16.37, 5.581], [-3.274, -16.37, 5.581], [-6.548, -13.096, 7.819], [-6.548, -9.822, 7.819], [-6.548, -6.548, 7.819], [-6.548, -3.274, 7.819], [-3.274, -13.096, 7.819], [-3.274, -9.822, 7.819], [-3.274, -6.548, 7.819], [-3.274, -3.274, 7.819], [-3.274, 0.0, 7.819], [0.0, 0.0, 7.819], [-4.911, -11.459, 7.819], [-4.911, -8.185, 7.819], [-4.911, -4.911, 7.819], [-4.911, -1.637, 7.819], [-8.185, -11.459, 7.819], [-1.637, -8.185, 7.819], [-1.637, -4.911, 7.819], [-1.637, -1.637, 7.819], [-4.911, -14.733, 7.819], [-8.185, -14.733, 7.819], [-4.909, -11.458, 10.157], [-4.908, -8.184, 10.153], [-4.908, -4.916, 10.152], [-4.908, -1.643, 10.15], [-8.182, -11.457, 10.148], [-1.635, -8.184, 10.153], [-1.634, -4.916, 10.152], [-1.633, -1.642, 10.149], [-4.909, -14.735, 10.184], [-8.183, -14.734, 10.18], [-6.543, -13.089, 10.109], [-6.542, -9.806, 10.099], [-6.545, -6.546, 10.105], [-6.543, -3.288, 10.096], [-3.273, -13.089, 10.11], [-3.271, -9.807, 10.1], [-3.27, -6.547, 10.104], [-3.268, -3.288, 10.096], [-3.268, -0.004, 10.108], [0.003, -0.004, 10.108], [-6.544, -13.09, 12.458], [-6.542, -9.802, 12.43], [-6.546, -6.546, 12.419], [-6.54, -3.294, 12.43], [-3.272, -13.09, 12.453], [-3.268, -9.801, 12.428], [-3.272, -6.547, 12.42], [-3.266, -3.294, 12.424], [-6.543, -16.376, 12.445], [-3.268, -16.373, 12.452], [-4.906, -11.418, 12.345], [-4.904, -8.173, 12.36], [-4.902, -4.917, 12.361], [-4.901, -1.68, 12.329], [-8.176, -11.413, 12.325], [-8.179, -8.173, 12.362], [-1.631, -4.917, 12.362], [-1.627, -1.683, 12.33], [-4.909, -14.731, 12.384], [-8.179, -14.73, 12.363], [-6.559, -6.555, 14.775], [-9.782, -3.466, 14.851], [-13.058, -9.653, 14.841], [-8.23, -14.918, 16.319], [-9.735, -12.654, 14.713], [-13.088, -16.831, 14.692], [-9.81, -9.648, 14.838], [-9.83, -6.556, 14.786], [-6.67, -12.661, 14.74], [-9.824, -16.834, 14.701], [-11.479, -14.668, 15.903], [-9.786, -19.836, 14.848], [-10.729, -6.515, 18.336], [-5.895, -3.887, 18.319], [-9.161, -9.296, 18.312], [-12.558, -14.915, 18.56], [-7.51, -11.956, 18.347], [-10.796, -17.435, 18.414], [-7.74, -6.25, 18.379], [-12.594, -19.842, 18.23], [-12.668, -8.849, 18.324], [-9.68, -14.062, 18.68], [-11.131, -11.522, 18.419], [-14.357, -17.349, 18.381], [-7.421, -6.712, 21.347], [-9.058, -3.983, 21.347], [-12.332, -9.44, 21.347], [-9.058, -14.897, 21.347], [-10.695, -12.169, 21.347], [-13.969, -17.625, 21.347], [-9.467, -8.758, 21.347], [-11.104, -6.03, 21.347], [-7.83, -11.486, 21.347], [-11.104, -16.943, 21.347], [-12.741, -14.215, 21.347], [-9.467, -19.672, 21.347], [-10.695, -6.712, 24.28], [-5.784, -3.983, 24.28], [-9.058, -9.44, 24.28], [-12.332, -14.897, 24.28], [-7.421, -12.169, 24.28], [-10.695, -17.625, 24.28], [-7.83, -6.03, 24.28], [-12.741, -19.672, 24.28], [-12.741, -8.758, 24.28], [-9.467, -14.215, 24.28], [-11.104, -11.487, 24.28], [-14.378, -16.943, 24.28]]}, "structure_relaxed_by_DFT": {"cell_angstrom": [[-6.548, 0.0, 0.0], [-3.274, -16.37, 0.0], [0.0, 0.0, 29.78]], "elements": ["C", "C", "C", "C", "C", "C", "C", "C", "C", "C", "Hf", "Hf", "Hf", "Hf", "Hf", "Hf", "Hf", "Hf", "Hf", "Hf", "C", "C", "C", "C", "C", "C", "C", "C", "C", "C", "Hf", "Hf", "Hf", "Hf", "Hf", "Hf", "Hf", "Hf", "Hf", "Hf", "C", "C", "C", "C", "C", "C", "C", "C", "C", "C", "Hf", "Hf", "Hf", "Hf", "Hf", "Hf", "Hf", "Hf", "Hf", "Hf", "C", "C", "C", "C", "C", "C", "C", "C", "C", "C", "Hf", "Hf", "Hf", "Hf", "Hf", "Hf", "Hf", "Hf", "Hf", "Hf", "Sn", "Sn", "Sn", "Sn", "Sn", "Sn", "Sn", "Sn", "Sn", "Sn", "Sn", "Sn", "Sn", "Sn", "Sn", "Sn", "Sn", "Sn", "Sn", "Sn", "Sn", "Sn", "Sn", "Sn", "Sn", "Sn", "Sn", "Sn", "Sn", "Sn", "Sn", "Sn", "Sn", "Sn", "Sn", "Sn", "Sn", "Sn", "Sn", "Sn", "Sn", "Sn", "Sn", "Sn", "Sn", "Sn", "Sn", "Sn"], "positions_angstrom": [[-4.911, -11.46, 5.5], [-4.911, -8.186, 5.5], [-4.911, -4.912, 5.5], [-4.911, -1.638, 5.5], [-8.185, -11.46, 5.5], [-1.637, -8.186, 5.5], [-1.637, -4.912, 5.5], [-1.637, -1.638, 5.5], [-4.911, -14.734, 5.5], [-8.185, -14.734, 5.5], [-6.548, -13.096, 5.581], [-6.548, -9.822, 5.581], [-6.548, -6.548, 5.581], [-6.548, -3.274, 5.581], [-3.274, -13.096, 5.581], [-3.274, -9.822, 5.581], [-3.274, -6.548, 5.581], [-3.274, -3.274, 5.581], [-6.548, -16.37, 5.581], [-3.274, -16.37, 5.581], [-6.548, -13.096, 7.819], [-6.548, -9.822, 7.819], [-6.548, -6.548, 7.819], [-6.548, -3.274, 7.819], [-3.274, -13.096, 7.819], [-3.274, -9.822, 7.819], [-3.274, -6.548, 7.819], [-3.274, -3.274, 7.819], [-3.274, 0.0, 7.819], [0.0, 0.0, 7.819], [-4.911, -11.459, 7.819], [-4.911, -8.185, 7.819], [-4.911, -4.911, 7.819], [-4.911, -1.637, 7.819], [-8.185, -11.459, 7.819], [-1.637, -8.185, 7.819], [-1.637, -4.911, 7.819], [-1.637, -1.637, 7.819], [-4.911, -14.733, 7.819], [-8.185, -14.733, 7.819], [-4.908, -11.459, 10.145], [-4.908, -8.183, 10.139], [-4.908, -4.912, 10.139], [-4.907, -1.636, 10.14], [-8.18, -11.459, 10.137], [-1.634, -8.183, 10.14], [-1.634, -4.912, 10.138], [-1.633, -1.636, 10.137], [-4.907, -14.732, 10.176], [-8.181, -14.732, 10.176], [-6.545, -13.093, 10.103], [-6.542, -9.812, 10.095], [-6.547, -6.548, 10.1], [-6.543, -3.285, 10.092], [-3.272, -13.092, 10.104], [-3.272, -9.813, 10.095], [-3.272, -6.548, 10.1], [-3.27, -3.284, 10.093], [-3.269, -0.003, 10.103], [0.004, -0.003, 10.102], [-6.537, -13.092, 12.47], [-6.541, -9.806, 12.428], [-6.544, -6.546, 12.417], [-6.538, -3.289, 12.426], [-3.268, -13.088, 12.462], [-3.265, -9.803, 12.424], [-3.272, -6.545, 12.419], [-3.264, -3.29, 12.423], [-6.539, -16.374, 12.455], [-3.264, -16.372, 12.458], [-4.904, -11.427, 12.343], [-4.905, -8.176, 12.353], [-4.906, -4.918, 12.355], [-4.902, -1.673, 12.33], [-8.175, -11.421, 12.323], [-8.181, -8.177, 12.356], [-1.631, -4.919, 12.353], [-1.625, -1.676, 12.327], [-4.906, -14.732, 12.382], [-8.179, -14.733, 12.371], [-6.569, -6.561, 14.741], [-9.783, -3.453, 14.791], [-13.056, -9.669, 14.789], [-8.148, -14.968, 16.376], [-9.697, -12.647, 14.714], [-13.044, -16.818, 14.695], [-9.832, -9.652, 14.796], [-9.821, -6.548, 14.747], [-6.649, -12.68, 14.756], [-9.8, -16.836, 14.707], [-11.376, -14.653, 15.944], [-9.788, -19.829, 14.806], [-10.758, -6.503, 18.274], [-5.888, -3.928, 18.258], [-9.153, -9.346, 18.241], [-12.576, -14.993, 18.552], [-7.569, -11.927, 18.298], [-10.83, -17.439, 18.378], [-7.808, -6.272, 18.326], [-12.559, -19.837, 18.201], [-12.668, -8.79, 18.3], [-9.72, -13.985, 18.645], [-11.225, -11.493, 18.351], [-14.419, -17.422, 18.32], [-7.443, -6.711, 21.34], [-9.08, -3.982, 21.34], [-12.354, -9.439, 21.34], [-9.08, -14.896, 21.34], [-10.717, -12.168, 21.34], [-13.992, -17.624, 21.34], [-9.49, -8.757, 21.34], [-11.127, -6.029, 21.34], [-7.853, -11.486, 21.34], [-11.127, -16.942, 21.34], [-12.764, -14.214, 21.34], [-9.49, -19.671, 21.34], [-10.717, -6.711, 24.274], [-5.806, -3.982, 24.274], [-9.08, -9.439, 24.274], [-12.354, -14.896, 24.274], [-7.443, -12.168, 24.274], [-10.717, -17.624, 24.274], [-7.853, -6.029, 24.274], [-12.764, -19.671, 24.274], [-12.764, -8.757, 24.274], [-9.49, -14.214, 24.274], [-11.127, -11.486, 24.274], [-14.401, -16.942, 24.274]]}, "work_of_adhesion_is_capped": "The calculated work to part is larger than the metal's own work of cohesion, so the work of adhesion is the latter. The work to part is the interface's, and a margin of under about 0.1 J/m² doesn't settle which would break first.", "notes_on_the_results": {"known_limit": "Some atoms of the film's first layer have been pulled away from its other layers, to over 1.3 times their distance as laid. Parting the film just behind that layer wasn't calculated.", "warnings": ["The first layer's atoms have moved sideways against one another by 1.0 Å in rms, so that layer has turned or rearranged under the rest of the film, and the results are for that structure. In PET-MAD this placing takes 1.10 J/m² to part, against a median of 1.05 for all 16."]}, "run_times": ["search of a film's placings with PET-MAD (128 atoms): 94 s on 16 vCPUs (AMD EPYC).", "r²SCAN+rVV10 relaxation of a slab, 6 runs (48 to 128 atoms): 70 to 972 s each on 16 vCPUs (AMD EPYC, Intel Xeon)."]}